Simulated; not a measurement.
{"formula": "CaLa4Zn5", "space_group": "P4/mmm", "property": "optical response and colour of a metal", "method": {"name": "r²SCAN", "program": "dft", "known_error": "In our tests on 21 metals, its reflectance near 633 nm missed the measured one by 4 percentage points in the median, but by 19 to 28 in copper, TiN and AuAl₂, and in an earlier test by 38 in VN."}, "notes": ["The spectrum is that of independent particles, without local fields or spin–orbit coupling. The free electrons' damping isn't calculated, but taken as 0.1 eV. The transitions between bands are smeared by 0.1 eV, and their lifetimes, which would smooth peaks and dips, are left out.", "A reflectance is a flat surface's at normal incidence, and the colour is that of its mirror reflection in daylight. They and ε are means over polarisations. The film is free-standing and has that mean ε, and the sunlight is AM1.5G. The sphere is far smaller than the wavelength, and a value for a range is a mean over photon energy. The dip is the lowest clear local minimum from 390 to 750 nm, and its place is only rough.", "These are the figures of the magnetic order that is given, and can change much with that order. The plasma energy and colour can be far off if the moments are false. r²SCAN misplaces the f levels of La, so the transitions from or to them are unreliable.", "The lowest plasmon is taken as the first energy at which ε₁ rises through zero with an ε₂ under 2, or under 5 if that zero is sharp. The strongest peak of energy loss can lie far higher. Over 8 eV ε₁ often grazes zero, so the plasmon can be many eV wide, and another zero could have counted. Its energy hasn't been tested against measurement."], "caution": "The crystal's structure or ground state is in some doubt; see the notes after the results.", "structure": {"cell": {"a": 3.737, "c": 18.68}, "sites": [["Ca", "1a", 0, 0, 0], ["La", "2g", 0, 0, 0.1981], ["La", "2g", 0, 0, 0.3983], ["Zn", "1d", 0.5, 0.5, 0.5], ["Zn", "2h", 0.5, 0.5, 0.0981], ["Zn", "2h", 0.5, 0.5, 0.299]], "relaxed_in": "r²SCAN", "starting_structure": "a calculated one from the Alexandria database"}, "values": {"unscreened_plasma_energy_of_free_electrons_eV": 3.69, "least_unscreened_plasma_energy_over_polarisations_eV": 3.24, "polarisation_of_plasmon_and_onset": "across c", "lowest_plasmon_eV": 11.65, "interband_onset_eV": null, "reflectance_percent": {"450 nm": 62, "550 nm": 62, "633 nm": 60, "650 nm": 60}, "permittivity_at_633_nm": {"ε1": -5.8, "ε2": 20}, "dip_in_reflectance": {"wavelength_nm": 630, "reflectance_percent": 60}, "interband_ε2": {"0.5 eV": 72, "0.75 eV": 42, "1 eV": 34, "1.25 eV": 31, "1.5 eV": 26, "2 eV": 19, "3 eV": 7.1, "5 eV": 5.1}, "plasmonic_quality_−ε1/ε2_at_633_nm": 0.29, "colour_CIELAB": {"L*": 83, "a*": -3, "b*": 0, "C*": 3}, "sunlight_absorbed_by_an_opaque_piece_percent": 36, "daylight_through_a_10_nm_film_percent": 23, "width_of_hyperbolic_range_eV": 0.0, "absorption_of_a_small_sphere_in_water_um2_per_um3": {"400 to 700 nm": 22, "700 to 1350 nm": 5.1}, "mean_interband_ε2_from_800_to_2500_nm": 38}, "ground_state": {"method": "r²SCAN", "program": "dft", "energy_above_hull_meV_per_atom": 13, "magnetic_order": "ferrimagnetic", "kind_of_order_is_decided_in_this_method": false}, "notes_on_the_results": {"notes": ["The free electrons' plasma energy is 3.69 eV (3.9 across c and 3.2 along c). The plasmon is given for light polarised across c, where the crystal conducts best. With the transitions between bands, the lowest plasmon lies at 11.65 eV, where that polarisation's ε₁ rises through zero and ε₂, with the free electrons' part, is 0.28.", "For light polarised across c, the ε₂ of the transitions between bands is already over 1 at 0.3 eV, the lowest energy that is looked at, so no onset is given. A clear window, in which it stays under 1 just above the plasmon, is looked for only where the plasmon lies under 5 eV.", "At 633 nm, depending on the polarisation, it reflects 60% across c and 58% along c, a contrast of 2 points.", "The absorption of a small sphere of it in water has no strong, clear peak between 0.5 and 5 eV, but rises to 99 μm² per μm³ by 5 eV. The sphere's plasmon needs ε₁ near −3.5 and a small ε₂.", "The remaining notes are on the crystal's structure and ground state.", "The magnetic order is undecided, since the lowest states are too close to rank with confidence. DFT often gives a metal weak moments that the real one lacks, so this one's may not be real."]}, "run_times": {"this_property": ["r²SCAN single point with independent-particle optics (10 atoms, 507 k-points, 186 bands, k·p interpolation between the k-points, spin-polarised): 1.9 min on 16 vCPUs (AMD EPYC)."]}}